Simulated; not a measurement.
{"formula": "KAgTcCl6", "space_group": "P-31c", "property": "magnetic ground state among collinear orders", "method": {"name": "r²SCAN+rVV10", "program": "dft", "known_error": "On insulators without a U in our tests, it told rightly whether a magnet has a net moment or is an antiferromagnet in 124 of 135, missed measured ordered moments by 0.4 μB on average, and gave an order to 9 of 22 that really have none. Its competing phases and elements may have used any of our builds. Put on one zero, their energies agreed within 0.13 meV per atom in nine of ten, but about one magnetic run in fifty ended in another state."}, "notes": ["The moments are spins alone, and a site's is that within a sphere whose radius is about 0.4 of its atom's shortest bond. That holds only a third to three quarters of a 4d or 5d ion's spin.", "Without a U, the gap in r²SCAN+rVV10 of a compound with moments on an open d shell can be several times too narrow."], "caution": "Some of these results are doubtful; see the notes after them.", "values": {"magnetic_order": "antiferromagnetic", "kind_of_order_is_decided_in_this_method": true, "net_moment_μB_per_formula_unit": 0.0, "site_moments_μB": {"Tc": [2.04, -2.04], "Cl": [0.04, -0.04]}, "list_of_orders": [{"order": "the ground state's order (spins opposed in 2/3 of the Tc–Tc pairs at 6.77 Å and 2/3 at 7.35 Å)", "energy_meV_per_magnetic_atom": -6.4}, {"order": "spins opposed in 2/3 of the Tc–Tc pairs at 6.77 Å and half at 7.35 Å", "energy_meV_per_magnetic_atom": -6.2}, {"order": "spins opposed in 2/3 of the Tc–Tc pairs at 6.77 Å and 1/3 at 7.35 Å", "energy_meV_per_magnetic_atom": -6.1}, {"order": "spins opposed in none of the Tc–Tc pairs at 6.77 Å and all at 7.35 Å", "energy_meV_per_magnetic_atom": -1.1}, {"order": "parallel spins", "energy_meV_per_magnetic_atom": 0}]}, "structure": {"cell": {"a": 6.772, "c": 12.437}, "sites": [["K", "2b", 0, 0, 0], ["Ag", "2c", "1/3", "2/3", 0.25], ["Tc", "2d", "2/3", "1/3", 0.25], ["Cl", "12i", 0.041, 0.3911, 0.6397]], "relaxed_in": "r²SCAN+rVV10", "starting_structure": "a calculated one from the Alexandria database"}, "ground_state": {"method": "r²SCAN+rVV10", "program": "dft", "energy_above_hull_meV_per_atom": 50}, "notes_on_the_results": {"notes": ["By their coarse meshes of k-points, the list's energies can be several meV off.", "Spins are opposed in 2/3 of the Tc–Tc pairs at 6.77 Å and in 2/3 at 7.35 Å. The spins form alternating (110) layers, 3.4 Å apart. With its spins parallel, the net moment is 3.00 μB per formula unit, which counts the spin outside the spheres too.", "This is the lowest state found from seven collinear starts. The list's distances and energies, per Tc, are from rougher runs with fewer k-points, on the structure relaxed from parallel spins. With the full k-points, and relaxed only where that promised a gain, this state lies 6.4 meV per Tc below parallel spins. Relaxing this order promised next to no gain, so its structure is the one to which the parallel start relaxed. The list leaves out further states, from −0.6 up."]}}